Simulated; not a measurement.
{"formula": "CeCo4B4", "space_group": "P4_2/nmc", "property": "plasma frequency and Fermi velocity", "method": {"name": "r²SCAN", "program": "The DFT code and BoltzTraP2 26.3.1", "known_error": "In our tests on 28 metals, its plasma frequencies missed the measured ones by 13% in the median and were mostly too high, most of all in the magnets Fe and FeSn, at 1.7 and 2.6 times the measured."}, "notes": ["BoltzTraP2 interpolated the bands from 658 irreducible k-points. The sums over the Fermi surface are at 300 K, without spin–orbit coupling. The plasma frequency is Drude's, unscreened. All electrons are taken to have one mean free path λ, which isn't calculated. Correlations that make electrons heavier are left out.", "These are the figures of the magnetic order that is given, and can change much with that order.", "Where Ce's 4f states lie at the Fermi level, their correlation can make the real velocity and plasma frequency far lower.", "The remaining notes are on the crystal's structure and ground state.", "r²SCAN leaves the 4f electron of trivalent Ce at the Fermi level, which can make an insulator a metal. A partly filled 4f shell has several states in r²SCAN, and a calculation can end in one that is up to 0.1 eV per atom above the lowest. r²SCAN puts the magnetic metals Cr, Fe and Co too low in energy beside many of their compounds, so one that has been made can seem unstable, most of all where that element is among its competing phases.", "r²SCAN can give a metal moments that are too large, or that the real one lacks, and can choose the wrong order."], "caution": "The crystal's structure or ground state is in some doubt; see the notes after the results.", "values": {"plasma_frequency_eV": 2.11, "rms_fermi_velocity_1e5_m_per_s": 2.55, "resistivity_times_mean_free_path_1e-16_ohm_m2": 31.0, "lowest_plasma_frequency_eV": 1.63, "highest_plasma_frequency_eV": 2.31, "resistivity_times_mean_free_path_along_best_axis_1e-16_ohm_m2": 28.3, "resistivity_times_mean_free_path_along_worst_axis_1e-16_ohm_m2": 38.0}, "structure": {"origin_choice": 2, "cell": {"a": 5.043, "c": 6.986}, "sites": [["Ce", "2a", 0.75, 0.25, 0.75], ["Co", "8g", 0.25, 0.5042, 0.6158], ["B", "8g", 0.25, 0.0768, 0.9097]], "relaxed_in": "r²SCAN", "starting_structure": "a measured one from the Crystallography Open Database"}, "ground_state": {"method": "r²SCAN", "program": "dft", "energy_above_hull_meV_per_atom": 5, "magnetic_order": "antiferromagnetic"}, "notes_on_the_results": {"notes": ["The plasma frequency is 2.31 eV in the ab plane and 1.63 along c, with a root mean square of 2.11. On their own k-mesh, these sums have 0.26 states per eV and atom at the Fermi level.", "The resistivity times λ is 28.3 × 10⁻¹⁶ Ω m² in the ab plane and 38.0 along c, with a harmonic mean of 31.0.", "The remaining notes are on the crystal's structure and ground state.", "In its magnetic order, a distortion shifts atoms by up to 0.03 Å, which is averaged out in the structure that is given."]}, "run_times": {"this_property": ["r²SCAN single point with band energies, 12 runs (36 atoms, 245 k-points, spin-polarised): from 83 s (bands at 34 k-points) to 3.8 min (bands at 231 k-points) on 16 vCPUs (AMD EPYC), summing to 32 min.", "BoltzTraP2, band interpolation and Boltzmann transport, 4 runs (36 atoms): from 7 s (24 bands, 34 irreducible k-points) to 13 s (26 bands, 658 irreducible k-points) on 4 vCPUs (AMD EPYC), summing to 35 s.", "Together these used 8.4 vCPU-hours."]}}